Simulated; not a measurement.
{"formula": "LaMgBi3", "space_group": "Pbcm", "property": "plasma frequency and Fermi velocity", "method": {"name": "r²SCAN+rVV10", "program": "The DFT code and BoltzTraP2 26.3.1", "known_error": "In our tests on 28 metals, its plasma frequencies missed the measured ones by 13% in the median and were mostly too high, most of all in the magnets Fe and FeSn, at 1.7 and 2.6 times the measured."}, "notes": ["BoltzTraP2 interpolated the bands from 2947 irreducible k-points. The sums over the Fermi surface are at 300 K, without spin–orbit coupling. The plasma frequency is Drude's, unscreened. All electrons are taken to have one mean free path λ, which isn't calculated. Correlations that make electrons heavier are left out."], "values": {"plasma_frequency_eV": 3.4, "rms_fermi_velocity_1e5_m_per_s": 5.23, "resistivity_times_mean_free_path_1e-16_ohm_m2": 27.7, "lowest_plasma_frequency_eV": 1.31, "highest_plasma_frequency_eV": 4.71, "resistivity_times_mean_free_path_along_best_axis_1e-16_ohm_m2": 17.7, "resistivity_times_mean_free_path_along_worst_axis_1e-16_ohm_m2": 77.6}, "structure": {"cell": {"a": 14.09, "b": 6.457, "c": 6.596}, "sites": [["La", "4d", 0.1823, 0.0039, 0.25], ["Mg", "4c", 0.6063, 0.25, 0], ["Bi", "4c", 0.998, 0.25, 0], ["Bi", "4d", 0.2497, 0.4998, 0.25], ["Bi", "4d", 0.4221, 0.1747, 0.25]], "relaxed_in": "r²SCAN+rVV10", "starting_structure": "a calculated one from the Alexandria database"}, "ground_state": {"method": "r²SCAN+rVV10", "program": "dft", "energy_above_hull_meV_per_atom": 48, "magnetic_order": "none"}, "notes_on_the_results": {"notes": ["The plasma frequency is 4.71 eV along c, 3.28 along b and 1.31 along a, with a root mean square of 3.40. On their own k-mesh, these sums have 0.48 states per eV and atom at the Fermi level.", "The resistivity times λ is 17.7 × 10⁻¹⁶ Ω m² along c, 25.8 along b and 77.6 along a, with a harmonic mean of 27.7."]}, "run_times": {"this_property": ["r²SCAN+rVV10 single point with band energies, 13 runs (20 atoms, 72 k-points): from 42 s (bands at 75 k-points) to 6.8 min (bands at 982 k-points) on 16 vCPUs, summing to 36 min.", "BoltzTraP2, band interpolation and Boltzmann transport, 6 runs (20 atoms): from 3 s (10 bands, 36 irreducible k-points) to 60 s (10 bands, 2,947 irreducible k-points) on 4 vCPUs (AMD EPYC), summing to 92 s.", "Together these used 9.6 vCPU-hours."]}}